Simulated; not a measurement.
{"series": "MoOCl4* → MoCl4* + O* on Mo(110)", "what_changes": "the layer that covers the face", "about": "These values are gathered from the members' own records, and the series may have further members that aren't given here. A pair of members is compared in the methods that have both. The methods disagree on it if two put it in opposite orders, each by more than any stated margin, and it's otherwise too close to tell if one is within that margin. Signs are counted likewise. A percentage is null where the mean size is within the margin. Agreement between methods doesn't show that they're right.", "quantities": [{"quantity": "the top above the free molecule, in eV", "methods_and_checks": ["Plane-wave PAW DFT. rev-vdW-DF2 made the structures and vibrations, from starts that learned potentials proposed, and r²SCAN+rVV10, optB88-vdW and RPBE are single points on those structures. optB88-vdW is close kin to rev-vdW-DF2, so their agreement shows little. RPBE has no dispersion, so it binds large fragments too weakly, to the slab and to each other. A star marks what is adsorbed. Energies are electronic, with no zero-point energy unless they say so. PET-MAD ran with D3 dispersion. A covered cell keeps its whole layer, and no barrier to getting through that is counted. Against 15 barriers of small molecules on Ru, Rh, Ir and NiAl, derived from measurements (three are those of functionals that match molecular beams, one of them RPBE), the mean absolute error was 0.41 eV (46% of the mean size) in rev-vdW-DF2, 0.50 (55%) in r²SCAN+rVV10, 0.35 (39%) in optB88-vdW and 0.16 (18%) in RPBE. On average rev-vdW-DF2 put the 7 from the gas 0.56 eV (77%) too low, the 5 splittings on the surface 0.29 eV (31%) too low and the 3 recombinations 0.28 eV (22%) too high. In rev-vdW-DF2, 29 differences between them of over 0.2 eV (0.87 on average) were 58% off, and 86% had the right sign. So rev-vdW-DF2 missed our pass mark (0.2 eV and 25%, with differences under 50% off and 85% right in sign). RPBE met it. Trends between faces are barely tested. No measured case had a halogen, a precursor or a large ligand, or was on Mo or a silicide. That check is of clean faces. Among spectators only two values were checked, water's binding among O on Ru and CO's barrier to burning among O on Rh (with 0.44 of a layer, against the measured 0.5), and the mean absolute error was 0.18 eV (20% of the mean size) in rev-vdW-DF2, 0.33 (37%) in r²SCAN+rVV10, 0.18 (21%) in optB88-vdW and 0.27 (30%) in RPBE. These are too few for a pass."], "members": [{"member": "none", "rev-vdW-DF2": -5.92, "r²SCAN+rVV10": -6.61, "optB88-vdW": -5.86, "RPBE": -3.76}, {"member": "C2H5*, 4 in the cell, or 3.6 a nm²", "note": "The Mo–O distance is already 2.79 Å in the minimum before this saddle, which is past what counts as a bond. Its own record lists doubts. ", "rev-vdW-DF2": -5.07, "r²SCAN+rVV10": -5.8, "optB88-vdW": -5.22, "RPBE": -2.34}, {"member": "CO*, 6 in the cell, or 5.3 a nm²", "note": "Its own record lists doubts. ", "rev-vdW-DF2": -5.1, "r²SCAN+rVV10": -5.47, "optB88-vdW": -5.23, "RPBE": -3.01}, {"member": "Cl*, 6 in the cell, or 5.3 a nm²", "note": "Its own record lists doubts. ", "rev-vdW-DF2": -4.11, "r²SCAN+rVV10": -4.7, "optB88-vdW": -4.03, "RPBE": -1.4}, {"member": "H*, 6 in the cell, or 5.3 a nm²", "note": "Its own record lists doubts.", "rev-vdW-DF2": -5.85, "r²SCAN+rVV10": -6.51, "optB88-vdW": -5.79, "RPBE": -3.63}, {"member": "NH*, 6 in the cell, or 5.3 a nm²", "note": "Its own record lists doubts. ", "rev-vdW-DF2": -5.61, "r²SCAN+rVV10": -6.27, "optB88-vdW": -5.47, "RPBE": -3.13}, {"member": "O*, 7 in the cell, or 6.2 a nm²", "note": "On the lowest proposed path DFT found no saddle, and its start relaxed straight to the products. Its own record lists doubts. ", "rev-vdW-DF2": -5.13, "r²SCAN+rVV10": -5.84, "optB88-vdW": -4.98, "RPBE": -2.73}, {"member": "CH3*, 8 in the cell, or 7.1 a nm²", "note": "Its own record lists doubts. ", "rev-vdW-DF2": -2.22, "r²SCAN+rVV10": -2.84, "optB88-vdW": -2.14, "RPBE": 0.88}, {"member": "Cl*, 9 in the cell, or 8.0 a nm²", "note": "Its own record lists doubts. ", "rev-vdW-DF2": -0.87, "r²SCAN+rVV10": -1.61, "optB88-vdW": -1.0, "RPBE": 0.88}, {"member": "CO*, 12 in the cell, or 10.7 a nm²", "note": "On the lowest proposed path DFT couldn't converge this step's saddle, so the barrier is only an estimate, which may be too high or too low. Its own record lists doubts. ", "r²SCAN+rVV10": -0.86, "optB88-vdW": -0.24, "RPBE": 2.65}, {"member": "H*, 12 in the cell, or 10.7 a nm²", "note": "On the lowest proposed path DFT found no saddle, and its start relaxed straight to the products. Its own record lists doubts. ", "rev-vdW-DF2": -4.26, "r²SCAN+rVV10": -4.89, "optB88-vdW": -4.19, "RPBE": -1.95}, {"member": "NH*, 12 in the cell, or 10.7 a nm²", "note": "Its own record lists doubts. ", "rev-vdW-DF2": -2.63, "r²SCAN+rVV10": -3.46, "optB88-vdW": -2.73, "RPBE": -0.34}, {"member": "O*, 12 in the cell, or 10.7 a nm²", "note": "Its own record lists doubts. ", "r²SCAN+rVV10": -2.71, "optB88-vdW": -1.99, "RPBE": 0.54}, {"member": "Si*, 12 in the cell, or 10.7 a nm²", "note": "Its own record lists doubts.", "rev-vdW-DF2": -2.03, "r²SCAN+rVV10": -2.9, "optB88-vdW": -2.16, "RPBE": -0.72}, {"member": "Al*, 16 in the cell, or 14.3 a nm²", "note": "Its own record lists doubts.", "rev-vdW-DF2": -3.78, "r²SCAN+rVV10": -4.44, "optB88-vdW": -3.9, "RPBE": -2.05}, {"member": "Zn*, 16 in the cell, or 14.3 a nm²", "note": "On the lowest proposed path DFT couldn't converge this step's saddle, so the barrier is only an estimate, which may be too high or too low. Its own record lists doubts.", "rev-vdW-DF2": -0.86, "r²SCAN+rVV10": -1.93, "optB88-vdW": -1.04, "RPBE": 0.75}, {"member": "B*, 26 in the cell, or 23.2 a nm²", "note": "The Mo–O distance is already 2.58 Å in the minimum before this saddle, which is past what counts as a bond. Its own record lists doubts.", "rev-vdW-DF2": -0.99, "r²SCAN+rVV10": -1.41, "optB88-vdW": -1.14, "RPBE": -0.01}]}]}